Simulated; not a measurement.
{"formula": "FeIr2", "space_group": "Cmcm", "property": "relaxed structure and formation energy", "method": {"name": "r²SCAN", "program": "dft", "known_error": "On magnetic metals in our tests, it missed measured formation enthalpies by 0.08 eV per atom and volumes by 2% on average. Its competing phases and elements may have used one too. Put on one zero, their energies agreed within 0.13 meV per atom in nine of ten, but about one magnetic run in fifty ended in another state."}, "notes": ["A learned potential took the relaxation's first steps, and DFT finished it. No distortion of lower symmetry was looked for, except any that an order of spins or orbitals brings, so the crystal may be unstable against one.", "The values with spin–orbit coupling rest on a further run, with no atom moved and the spins started along c. All the others leave it out.", "The hull is built from a list of measured and predicted phases of these elements, in the same method. Most of those were relaxed by a learned potential and then loosely by DFT, which in a few left the potential's cell as it was.", "In our tests the cohesive energies of 22 transition metals missed by 0.4 eV per atom on average, and a compound carries its elements' errors in proportion.", "The states at the Fermi level are averaged over about 0.1 eV.", "A label such as Ir1 counts that element's sites, in the structure's order.", "The formation energy is relative to ferromagnetic bcc Fe and fcc Ir.", "r²SCAN puts the magnetic metals Cr, Fe and Co too low in energy beside many of their compounds, so one that has been made can seem unstable, most of all where that element is among its competing phases. In our tests, the formation energies of CoSb, Co₂P, Zr₂Co, HfCo₂, FeGe, FeSi and Cr₃Si lay about 0.1 to 0.2 eV per atom above measured ones, but those of Pt's alloys with Cr or Fe (CrPt₃, FePt, FePt₃ and Fe₃Pt) lay about as far below.", "r²SCAN can give a metal moments that are too large, or that the real one lacks, and can choose the wrong order."], "caution": "Some of these results are doubtful; see the notes after them.", "values": {"formation_energy_eV_per_atom": -0.09, "energy_above_hull_meV_per_atom": 52, "cohesive_energy_eV_per_atom": 6.39, "band_gap_eV": 0.0, "states_at_fermi_level_per_eV_per_atom": 0.81, "unenhanced_sommerfeld_coefficient_mJ_per_K2_per_mol_of_atoms": 1.9, "density_g_per_cm3": 17.91, "volume_Å3_per_atom": 13.6, "magnetic_order": "antiferromagnetic", "kind_of_order_is_decided_in_this_method": true, "net_moment_μB_per_formula_unit": 0.0, "formation_energy_with_spin_orbit_eV_per_atom": -0.094, "band_gap_with_spin_orbit_eV": 0.0, "states_at_fermi_level_with_spin_orbit_per_eV_per_atom": 0.83, "dimensions_of_bonding": 3, "is_polar": false, "nearest_neighbours_Å": {"Fe–Ir": 2.64}, "neighbours": {"Fe": "10 Ir at 2.64 to 2.70 Å and 2 Fe at 2.74 Å [cuboctahedron]", "Ir1": "6 Fe (2 at 2.66 and 4 at 2.67 Å) and 6 Ir (4 at 2.68 and 2 at 2.72 Å) [cuboctahedron]", "Ir2": "4 Fe (2 at 2.64 and 2 at 2.70 Å) and 8 Ir (4 at 2.67, 2 at 2.68 and 2 at 2.72 Å) [cuboctahedron]"}, "lowest_mixture_of_other_formulas": [{"formula": "FeIr", "space_group": "Pm-3m", "share_of_atoms": 0.556, "formation_energy_eV_per_atom": -0.2, "structure_is_by_analogy": true}, {"formula": "FeIr7", "space_group": "Fm-3m", "share_of_atoms": 0.444, "formation_energy_eV_per_atom": -0.071, "structure_is_from": "Alexandria"}], "energy_above_that_mixture_meV_per_atom": 52}, "structure": {"cell": {"a": 3.709, "b": 11.455, "c": 3.842}, "sites": [["Fe", "4c", 0, 0.0854, 0.25], ["Ir", "4c", 0, 0.4184, 0.25], ["Ir", "4c", 0, 0.7492, 0.25]], "relaxed_in": "r²SCAN", "before_relaxation": {"source": "a calculated one from the Alexandria database", "space_group": "Cmcm", "cell": {"a": 3.771, "b": 11.439, "c": 3.812}, "sites": [["Fe", "4c", 0, 0.0824, 0.25], ["Ir", "4c", 0, 0.4183, 0.25], ["Ir", "4c", 0, 0.7513, 0.25]]}}, "notes_on_the_results": {"notes": ["Another structure of this formula, one from Alexandria in space group C2/m, lies 3 meV per atom below the crystal, which counts as a tie, and has nearly the same volume.", "In its magnetic order, a distortion shifts atoms by up to 0.01 Å, which is averaged out in the structure that is given."]}, "run_times": {"relaxation_and_ground_state": ["The learned potential PET-OMat, first guess at the structure, which DFT may not use (6 atoms): 10 s on 4 vCPUs (AMD EPYC).", "r²SCAN single point, 6 runs (6 atoms): from 7 s (120 k-points, spin-polarised) to 26 s (972 k-points, spin-polarised) on 4 vCPUs (AMD EPYC), summing to 89 s.", "r²SCAN single point, 9 runs (12 atoms, spin-polarised): from 10 s to 17 s (both of those: 270 k-points, light settings) on 16 vCPUs (AMD EPYC), summing to 1.9 min.", "r²SCAN relaxation, 4 runs (spin-polarised): from 12 s (6 atoms, 480 k-points, 5 steps) to 18 s (12 atoms, 240 k-points, 6 steps) on 16 vCPUs (AMD EPYC), summing to 61 s.", "r²SCAN single point with band energies (12 atoms, 600 k-points, bands at 353 k-points, spin-polarised): 42 s on 16 vCPUs (AMD EPYC).", "r²SCAN single point with density of states (12 atoms, 108 k-points, 864-point k-mesh for the density of states, spin-polarised): 20 s on 16 vCPUs (AMD EPYC).", "r²SCAN+SOC single point with density of states (12 atoms, 108 k-points, 864-point k-mesh for the density of states): 5.0 min on 16 vCPUs (AMD EPYC).", "Together these used 2.5 vCPU-hours."]}}